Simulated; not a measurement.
{"formula": "Mo", "space_group": "Im-3m", "property": "the elastic constants, and the bulk, shear and Young's moduli", "method": {"name": "small strains, starting from the crystal as relaxed in optB86b-vdW", "program": "VASP 6.6.1", "run_in": "optB86b-vdW", "as_run": ["VASP strained the relaxed crystal, in optB86b-vdW."], "in_general": "The cell is strained slightly along each independent direction, its atoms are relaxed, and the elastic constants are read from the stresses, in the ground state's own method and magnetic order. The moduli are Hill's means for a dense polycrystal at 0 K. They say how a perfect crystal gives at first, and nothing of when it yields or breaks. Our DFT code, VASP or ABINIT gives the forces and stresses, and our own scripts fit the constants to them. Outside our DFT code they also relax the atoms, and they correct VASP's stress for its cutoff."}, "notes": ["VASP strained the relaxed crystal, in optB86b-vdW."], "values": {"bulk_modulus_in_GPa": 270, "shear_modulus_in_GPa": 122, "Young's_modulus_in_GPa": 318}, "structure": {"cell": {"a": 3.146}, "sites": [["Mo", "2a", 0, 0, 0]], "relaxed_in": "optB86b-vdW", "starting_structure": "a measured one from the Crystallography Open Database"}, "notes_on_the_results": {"notes": ["Elastic constants in GPa (atoms relaxed under strains of about 2%): C₁₁ = 476, C₁₂ = 168, C₄₄ = 104.", "A polycrystal, by Hill's mean: bulk modulus 270 GPa, shear modulus 122 GPa, Young's modulus 318 GPa, Poisson's ratio 0.30."]}, "run_times": {"this_calculation": ["The learned potential PET-OMat, finite-difference Hessian to precondition DFT's relaxation, 2 runs (1 atom): 1 s each on 4 vCPUs (Intel Xeon).", "VASP, optB86b-vdW relaxation in a fixed cell for the elastic constants, 2 runs (1 atom, 30×30×30 k-mesh, 1 step): 72 to 86 s each on 16 vCPUs (Intel Xeon).", "Together these used 42 vCPU-minutes."]}}